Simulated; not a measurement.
{"formula": "Sr3InRhO6", "space_group": "R-3c", "property": "Seebeck coefficient against doping and temperature", "of": {"carriers": "electrons"}, "method": {"name": "Boltzmann equation at a constant relaxation time, on r²SCAN's bands with spin–orbit coupling", "program": "The DFT code and BoltzTraP2 26.3.1"}, "notes": ["BoltzTraP2 interpolated the bands from 126 k-points that symmetry leaves distinct, and misses further points near the edges by about 1 meV.", "Each mass is that of one parabolic band with as many electrons and the same conductivity or Seebeck coefficient. The Seebeck mass is null where no such band was found.", "The values without an axis are for grains of all orientations side by side.", "While one sign of carrier conducts, the coefficient depends on how the relaxation time changes with energy, and not on its length. The second set of values has scattering in proportion to the density of states, which in doped crystals missed measurements by more, nearly always falling short, and sometimes had the wrong sign.", "The highest power factor is sought among the dopings of 10¹⁷ to 10²¹ per cm³ that give the coefficient the carriers' own sign, and leave the Fermi level within 0.5 eV of the gap.", "Doping only moves the Fermi level in the static crystal's bands, which is crude at 10²¹ per cm³. Phonon drag and polarons are left out, and whether the crystal can be so doped or so heated isn't calculated.", "The remaining notes are on the crystal's structure and ground state.", "The gap of an oxide of Zn, Cd, In or tetravalent Sn in r²SCAN is often half the real one."], "caution": "Some of these results are doubtful; see the notes after them.", "structure": {"cell": {"a": 9.631, "c": 11.425}, "sites": [["Sr", "18e", 0.3694, 0, 0.25], ["In", "6a", 0, 0, 0.25], ["Rh", "6b", 0, 0, 0], ["O", "36f", 0.0206, 0.1748, 0.385]], "relaxed_in": "r²SCAN", "starting_structure": "a calculated one from the Materials Project"}, "values": {"net_doping_per_cm3": [1e+18, 1e+19, 1e+20, 1e+21], "seebeck_coefficient_microvolt_per_K": {"300 K": [-390, -201, -63, 6], "600 K": [-480, -285, -114, -21], "900 K": [-539, -342, -162, -56]}, "seebeck_coefficient_with_scattering_by_density_of_states_microvolt_per_K": {"300 K": [-338, -155, -34, 73], "600 K": [-426, -232, -67, 64], "900 K": [-481, -284, -104, 35]}, "seebeck_coefficient_by_axis_microvolt_per_K": {"a": {"300 K": [-390, -200, -62, 5], "600 K": [-480, -285, -114, -20], "900 K": [-538, -342, -161, -54]}, "c": {"300 K": [-390, -201, -63, 8], "600 K": [-481, -286, -114, -22], "900 K": [-540, -343, -162, -60]}}, "conductivity_over_relaxation_time_1e18_per_ohm_m_s": {"300 K": [0.061, 0.6, 5.4, 18], "600 K": [0.056, 0.56, 5.0, 17], "900 K": [0.047, 0.46, 4.0, 15]}, "conductivity_over_relaxation_time_by_axis_1e18_per_ohm_m_s": {"a": {"300 K": [0.056, 0.55, 4.9, 16], "600 K": [0.051, 0.51, 4.6, 15], "900 K": [0.043, 0.42, 3.7, 14]}, "c": {"300 K": [0.071, 0.7, 6.4, 20], "600 K": [0.066, 0.66, 5.9, 20], "900 K": [0.055, 0.55, 4.8, 18]}}, "fermi_level_above_the_conduction_band_bottom_eV": {"300 K": [-0.05, 0.02, 0.16, 0.5], "600 K": [-0.16, -0.03, 0.14, 0.44], "900 K": [-0.3, -0.12, 0.1, 0.38]}, "conductivity_mass_in_electron_masses": {"300 K": [0.46, 0.47, 0.52, 1.6], "600 K": [0.5, 0.5, 0.56, 1.7], "900 K": [0.6, 0.61, 0.7, 1.9]}, "seebeck_mass_in_electron_masses": {"300 K": [0.45, 0.45, 0.46, null], "600 K": [0.45, 0.45, 0.45, 0.34], "900 K": [0.47, 0.48, 0.49, 0.63]}, "highest_power_factor_over_relaxation_time_1e10_W_per_m_K2_s": {"300 K": 2.7, "600 K": 6.8, "900 K": 10}, "doping_at_that_power_factor_per_cm3": {"300 K": 2e+19, "600 K": 6e+19, "900 K": 1e+20}, "seebeck_coefficient_at_that_power_factor_microvolt_per_K": {"300 K": -137, "600 K": -149, "900 K": -162}, "gap_of_these_bands_eV": 2.14}, "ground_state": {"method": "r²SCAN", "program": "dft", "energy_above_hull_meV_per_atom": 0, "magnetic_order": "none"}, "notes_on_the_results": {"notes": ["The bands have a gap of 2.14 eV, against a gap of 2.16 eV without spin–orbit coupling.", "Within 0.3 eV of their bottom, the conduction bands have minima at Γ (one valley)."], "on_the_method": {"known_error": "In our only tests with gaps over 1 eV in r²SCAN, on three oxides and TiCoSb, whose gaps reach 2.2 eV, it fell short of all 14 measured coefficients, typically by a third."}}, "run_times": {"this_property": ["r²SCAN+SOC single point with band energies, 3 runs (22 atoms, 32 k-points): from 23 s (bands at 23 k-points) to 75 s (bands at 117 k-points) on 16 vCPUs (AMD EPYC), summing to 2.0 min.", "BoltzTraP2, band interpolation and Boltzmann transport (22 atoms, 11 bands, 126 irreducible k-points): 4 s on 4 vCPUs (Intel Xeon).", "BoltzTraP2, band interpolation and search for valleys (22 atoms, 11 bands, 126 irreducible k-points): 2 s on 4 vCPUs (Intel Xeon).", "Together these used 33 vCPU-minutes."]}}